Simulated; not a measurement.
{"formula": "Ti2RuIr", "space_group": "P4/mmm", "property": "optical response and colour of a metal", "method": {"name": "r²SCAN", "program": "dft", "known_error": "In our tests on 21 metals, its reflectance near 633 nm missed the measured one by 4 percentage points in the median, but by 19 to 28 in copper, TiN and AuAl₂, and in an earlier test by 38 in VN."}, "notes": ["The spectrum is that of independent particles, without local fields or spin–orbit coupling. The free electrons' damping isn't calculated, but taken as 0.1 eV. The transitions between bands are smeared by 0.1 eV, and their lifetimes, which would smooth peaks and dips, are left out.", "A reflectance is a flat surface's at normal incidence, and the colour is that of its mirror reflection in daylight. They and ε are means over polarisations. The film is free-standing and has that mean ε, and the sunlight is AM1.5G. The sphere is far smaller than the wavelength, and a value for a range is a mean over photon energy.", "The lowest plasmon is taken as the first energy at which ε₁ rises through zero with an ε₂ under 2, or under 5 if that zero is sharp. The strongest peak of energy loss can lie far higher. Over 8 eV ε₁ often grazes zero, so the plasmon can be many eV wide, and another zero could have counted. Its energy hasn't been tested against measurement."], "caution": "The crystal's structure or ground state is in some doubt; see the notes after the results.", "structure": {"cell": {"a": 3.107, "c": 6.065}, "sites": [["Ti", "2g", 0, 0, 0.2471], ["Ru", "1c", 0.5, 0.5, 0], ["Ir", "1d", 0.5, 0.5, 0.5]], "relaxed_in": "r²SCAN", "starting_structure": "a calculated one from the Alexandria database"}, "values": {"unscreened_plasma_energy_of_free_electrons_eV": 4.86, "least_unscreened_plasma_energy_over_polarisations_eV": 4.16, "polarisation_of_plasmon_and_onset": "across c", "lowest_plasmon_eV": 11.36, "interband_onset_eV": null, "reflectance_percent": {"450 nm": 58, "550 nm": 53, "633 nm": 52, "650 nm": 51}, "permittivity_at_633_nm": {"ε1": 18, "ε2": 24}, "interband_ε2": {"0.5 eV": 49, "0.75 eV": 28, "1 eV": 19, "1.25 eV": 17, "1.5 eV": 17, "2 eV": 25, "3 eV": 28, "5 eV": 16}, "colour_CIELAB": {"L*": 78, "a*": 1, "b*": -4, "C*": 4}, "sunlight_absorbed_by_an_opaque_piece_percent": 44, "daylight_through_a_10_nm_film_percent": 15, "width_of_hyperbolic_range_eV": 0.0, "absorption_of_a_small_sphere_in_water_um2_per_um3": {"400 to 700 nm": 7.3, "700 to 1350 nm": 5.4}, "mean_interband_ε2_from_800_to_2500_nm": 23}, "ground_state": {"method": "r²SCAN", "program": "dft", "energy_above_hull_meV_per_atom": 42, "magnetic_order": "none"}, "notes_on_the_results": {"notes": ["The free electrons' plasma energy is 4.86 eV (5.2 across c and 4.2 along c). The plasmon is given for light polarised across c, where the crystal conducts best. That polarisation's ε₁ first rises through zero at 1.23 eV, but with an ε₂ of 18 that is too damped to count as a plasmon. The lowest zero that is sharp, or has little loss, is the plasmon at 11.36 eV.", "Up to 8 eV, the mean ε₂ of the transitions between bands has a local peak of 33 at 2.8 eV. For light polarised across c, the ε₂ of the transitions between bands is already over 1 at 0.3 eV, the lowest energy that is looked at, so no onset is given. A clear window, in which it stays under 1 just above the plasmon, is looked for only where the plasmon lies under 5 eV.", "At 633 nm, depending on the polarisation, it reflects 49% across c and 57% along c, a contrast of 7 points by the unrounded values.", "Between 0.5 and 5 eV, a small sphere of it in water absorbs with its most prominent peak at 1.24 eV, where its cross-section for each volume is 6.2 μm² per μm³ and ε is 0.40 + 18i for the polarisation that absorbs most. By 5 eV that cross-section has risen further, to 32. The sphere's plasmon needs ε₁ near −3.5 and a small ε₂.", "From 2.89 eV to 3.39 eV, ε₁ is negative for one polarisation and positive for another, and that is the widest of several such stretches. But to count as hyperbolic it has to be larger in size than ε₂ in both, and no such range is 0.05 eV wide. Within that stretch it comes nearest at 3.21 eV, where ε is 1.7 + 24i across c and −1.6 + 23i along c.", "The remaining notes are on the crystal's structure and ground state.", "Another structure of this formula, one from the Materials Project in space group Fm-3m, lies 7 meV per atom below the crystal."]}, "run_times": {"this_property": ["r²SCAN single point with independent-particle optics (4 atoms, 980 k-points, 245-point k-mesh for the optics, 69 bands, k·p interpolation between the k-points): 34 s on 4 vCPUs (AMD EPYC)."]}}